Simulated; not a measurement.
{"material": "amorphous SiO₂/largely crystalline HfO₂ with an oxide layer of 75% Al and 25% Po", "family": "dipole layers between amorphous silica and largely crystalline hafnia", "design": {"dopant": "Po", "codopant": "Al", "share": 75}, "added_cations_1e14_per_cm2": {"Al": 5.44, "Po": 1.81}, "method": "Learned potentials made this structure. NEP89 quenched the two films, and PET-MAD relaxed them, and then, with every mass set to 25 u, melted the middle of the stack at 5000 K, held it at 3200 K for 4.5 ps, cooled it to 1400 K in 9 ps and then to 100 K, and relaxed it. r²SCAN at 500 eV (PAW, Γ point, dipole correction) then relaxed it for up to 12 steps, towards 0.12 eV/Å. Atoms tagged 0 stayed where the potentials put them, and those tagged 2 moved as one body. The undoped stacks' and crystalline oxides' values were calculated beforehand in the DFT code, with the same PAW files. A threshold shift is the vacuum step of a blank, which is the same stack with a layer of HfO₂, less this stack's.", "check_against_measurements": "This method missed its check: for six elements, differences between mean shifts were 0.32 V off, where 0.25 was allowed and predicting no change gives 0.44. That supports a large change's direction, and not its size. The other quantities are unchecked. Measured with Al alone, in other stacks: +40 mV for each 10¹⁴/cm² (Suarez-Segovia et al., IEEE Electron Device Letters), and +0.12 V for 0.56 nm of its oxide (Zheng et al., IEEE Transactions on Electron Devices, 2022). No measured shift was compared for Po.", "limits": "There is no silicon channel, gate metal or fixed charge, and the layer was put at the interface by hand. The potentials have no explicit long-range electrostatics. PET-MAD's energies favour large dipoles more than r²SCAN's do, so it probably exaggerates differences between layers. The slab's free faces can set its gap. The melt's height is fixed by an assumed volume for each oxide, which the added thickness mostly repeats.", "note": "This is one small glass. Its step scatters from glass to glass by 0.6 to 1.2 V, depending on the layer, so only the mean of many is a prediction. A state's shares are as the DFT code divides it among the atoms, and another division would give other shares.", "zero_of_the_shifts": "The blank only adds HfO₂ to HfO₂, which should shift nothing, yet its vacuum step lies 0.26 ± 0.05 V from that of the stack with no layer, for an unknown cause. So the zero of these shifts is unsure by about that much, and those from the blank were mostly more negative than the measured ones.", "threshold_shift_of_all_cells_V": {"mean": -0.368, "standard_error": 0.079, "cells": 126, "mean_from_the_stack_with_no_layer": -0.106}, "r2SCAN": {"vacuum_step_hafnia_less_silica_eV": -0.809, "slab_gap_eV": 2.591, "highest_filled_state_shares": {"O": 0.95, "Si": 0.0, "Hf": 0.05, "Al": 0.0, "Po": 0.0}, "lowest_empty_state_shares": {"O": 0.48, "Si": 0.02, "Hf": 0.01, "Al": 0.01, "Po": 0.48}, "threshold_shift_V": -0.481, "largest_force_left_eV_per_angstrom": 0.073, "dopants": {"Al": {"effective_coordination_number": 4.14, "oxygen_bond_angstrom": 1.787, "share_of_its_oxygens_on_Si": 0.36, "share_of_its_oxygens_on_Hf": 0.5}, "Po": {"effective_coordination_number": 3.52, "oxygen_bond_angstrom": 2.087, "share_of_its_oxygens_on_Si": 0.43, "share_of_its_oxygens_on_Hf": 0.14}}, "Si_O_Si_bridges": 40, "oxygens_on_one_Si": 16, "O_O_bonds": 0}, "structure_from_the_learned_potentials": {"cell_angstrom": [10.5, 10.5, 29.0], "elements": "O O O Si O Si Si Si Si O O O Si O O Si O O Si O Si O O Si O Si O Si O Si O O O O O Si O O Si O Si O O O O O O Si O O O O O O O Si O Si Si Si Si O Si O O O O O Si O O O O Hf O Hf Hf O O O O O O O O O Hf Hf O O O Hf O Hf O O O O Hf O Hf O O O Hf O Hf Hf O O O O Hf Hf Hf O Hf Hf O Hf O O O Hf Hf Hf O O O Hf O Hf O O O O O O O O Hf O O O O Al O O O Po O O O O O O Al O Al Al Al O Al O Po", "tags": "101001111001011111000011000010001111110101010010000100011110101101010100221221221222211121211122222122112111212212211112111122121221112121111222111111111111111111111", "positions_angstrom": [[2.584, 4.764, 10.499], [8.64, 5.703, 7.641], [1.944, 9.737, 9.265], [5.654, 4.928, 6.831], [6.681, 10.021, 8.94], [5.368, 0.394, 8.825], [2.329, 4.256, 12.035], [0.083, 8.67, 15.133], [1.456, 4.708, 9.339], [6.353, 4.644, 8.277], [8.553, 8.902, 7.522], [8.279, 1.02, 12.222], [1.719, 0.686, 8.622], [6.617, 7.242, 17.477], [9.634, 6.353, 11.256], [9.332, 0.042, 11.427], [4.99, 0.863, 10.362], [6.148, 3.249, 13.927], [2.967, 1.622, 6.052], [2.766, 3.223, 5.741], [8.082, 9.222, 9.02], [2.188, 3.916, 8.11], [7.959, 7.924, 10.001], [1.673, 1.334, 11.445], [8.873, 7.211, 5.493], [7.969, 4.474, 8.487], [9.904, 9.843, 5.481], [2.728, 4.519, 6.695], [9.142, 3.958, 12.378], [0.227, 0.651, 6.022], [0.451, 7.987, 6.863], [4.494, 1.259, 5.559], [3.796, 4.146, 12.741], [9.069, 10.285, 9.84], [8.17, 4.505, 10.064], [3.214, 8.771, 8.987], [1.618, 1.695, 9.862], [9.217, 9.022, 12.047], [8.563, 2.838, 6.099], [5.198, 9.309, 12.182], [8.208, 5.837, 6.07], [5.077, 1.127, 13.114], [2.876, 1.287, 7.647], [4.558, 5.181, 19.235], [8.455, 3.114, 7.713], [5.592, 3.574, 5.965], [0.724, 8.016, 13.817], [9.53, 8.482, 6.309], [0.432, 0.506, 7.638], [6.58, 5.996, 6.022], [1.726, 0.815, 5.36], [3.649, 8.082, 10.329], [4.114, 5.325, 6.956], [0.811, 6.047, 8.649], [7.326, 1.817, 5.684], [8.634, 7.596, 11.453], [2.975, 10.335, 18.461], [4.546, 0.274, 11.832], [2.301, 7.134, 16.458], [1.43, 6.865, 7.397], [4.996, 2.099, 14.387], [1.761, 5.754, 6.246], [9.47, 4.75, 11.012], [0.17, 4.101, 10.139], [8.563, 4.352, 5.414], [8.099, 0.357, 17.317], [5.712, 1.647, 7.798], [4.323, 9.751, 8.314], [5.797, 2.002, 6.227], [3.5, 7.119, 13.125], [2.737, 7.598, 8.027], [9.898, 2.016, 5.718], [8.282, 3.019, 21.826], [9.756, 10.018, 23.211], [1.635, 1.32, 19.969], [9.757, 3.018, 23.211], [1.918, 8.268, 22.108], [8.726, 2.256, 15.096], [0.551, 4.766, 23.578], [3.031, 6.518, 21.823], [6.515, 2.606, 18.144], [5.752, 6.52, 21.629], [8.61, 1.27, 23.639], [3.359, 4.768, 23.637], [8.28, 6.522, 21.827], [1.9, 4.852, 19.937], [5.1, 3.096, 19.509], [8.274, 6.259, 16.441], [0.551, 8.269, 23.582], [4.622, 7.799, 19.522], [5.751, 10.019, 21.63], [4.412, 9.94, 19.721], [10.039, 5.799, 17.024], [6.212, 6.488, 19.362], [0.505, 3.018, 21.623], [5.799, 1.268, 23.586], [3.033, 3.019, 21.823], [8.611, 8.271, 23.64], [4.505, 3.017, 23.213], [0.848, 0.72, 17.613], [7.168, 1.27, 22.115], [3.358, 1.269, 23.636], [8.978, 7.991, 15.296], [1.763, 3.281, 17.231], [7.17, 4.77, 22.113], [10.217, 10.232, 15.169], [2.994, 6.479, 19.554], [1.031, 9.978, 19.366], [0.502, 10.017, 21.624], [4.569, 1.337, 20.181], [0.503, 6.519, 21.624], [8.612, 4.771, 23.639], [8.083, 2.666, 13.333], [7.166, 8.27, 22.116], [1.92, 4.767, 22.108], [2.01, 8.298, 19.994], [0.541, 4.61, 18.267], [9.733, 1.18, 16.539], [6.869, 4.595, 20.068], [4.502, 10.018, 23.214], [3.854, 2.468, 17.999], [2.923, 0.371, 11.856], [7.239, 8.205, 20.017], [6.669, 3.66, 16.298], [1.919, 1.269, 22.107], [9.756, 6.519, 23.211], [6.192, 7.315, 14.848], [5.8, 4.768, 23.583], [9.678, 4.609, 19.674], [4.503, 6.517, 23.213], [5.754, 3.018, 21.629], [8.32, 3.308, 19.253], [5.944, 10.152, 18.445], [9.601, 2.875, 17.749], [3.358, 8.268, 23.635], [2.019, 6.265, 17.822], [0.55, 1.27, 23.579], [7.835, 1.349, 20.036], [5.487, 6.315, 11.75], [6.072, 9.56, 15.847], [7.911, 9.992, 19.312], [3.03, 10.019, 21.824], [8.279, 10.02, 21.827], [5.798, 8.268, 23.588], [7.534, 4.862, 17.734], [4.474, 7.76, 11.737], [1.093, 8.259, 16.367], [9.71, 9.417, 18.957], [7.663, 7.241, 12.713], [7.345, 8.806, 14.043], [0.294, 0.584, 11.796], [2.254, 6.091, 15.244], [1.75, 2.749, 12.192], [1.344, 5.302, 12.728], [4.877, 4.406, 16.302], [5.904, 1.668, 15.734], [1.812, 6.672, 13.652], [7.729, 4.937, 15.136], [3.422, 3.387, 16.51], [2.273, 1.642, 18.278], [6.358, 0.434, 16.911], [3.571, 2.466, 14.997], [5.455, 7.997, 16.368], [3.774, 7.782, 16.613], [4.995, 5.584, 13.541]]}, "structure_after_r2SCAN": {"cell_angstrom": [10.5, 10.5, 29.0], "elements": "O O O Si O Si Si Si Si O O O Si O O Si O O Si O Si O O Si O Si O Si O Si O O O O O Si O O Si O Si O O O O O O Si O O O O O O O Si O Si Si Si Si O Si O O O O O Si O O O O Hf O Hf Hf O O O O O O O O O Hf Hf O O O Hf O Hf O O O O Hf O Hf O O O Hf O Hf Hf O O O O Hf Hf Hf O Hf Hf O Hf O O O Hf Hf Hf O O O Hf O Hf O O O O O O O O Hf O O O O Al O O O Po O O O O O O Al O Al Al Al O Al O Po", "tags": "101001111001011111000011000010001111110101010010000100011110101101010100221221221222211121211122222122112111212212211112111122121221112121111222111111111111111111111", "positions_angstrom": [[2.615, 4.778, 10.481], [8.64, 5.703, 7.641], [1.967, 9.738, 9.265], [5.654, 4.928, 6.831], [6.681, 10.021, 8.94], [5.369, 0.392, 8.804], [2.441, 4.253, 12.023], [0.25, 8.651, 15.09], [1.476, 4.714, 9.336], [6.353, 4.644, 8.277], [8.553, 8.902, 7.522], [8.36, 0.962, 12.239], [1.719, 0.686, 8.622], [6.872, 7.199, 17.356], [9.69, 6.335, 11.22], [9.415, 0.016, 11.403], [4.998, 0.876, 10.329], [6.31, 3.244, 13.865], [2.967, 1.622, 6.052], [2.766, 3.223, 5.741], [8.082, 9.222, 9.02], [2.188, 3.916, 8.11], [7.991, 7.932, 10.012], [1.755, 1.328, 11.446], [8.873, 7.211, 5.493], [7.969, 4.474, 8.487], [9.904, 9.843, 5.481], [2.728, 4.519, 6.695], [9.239, 3.938, 12.354], [0.227, 0.651, 6.022], [0.451, 7.987, 6.863], [4.494, 1.259, 5.559], [3.934, 4.183, 12.668], [9.082, 10.293, 9.825], [8.194, 4.495, 10.062], [3.237, 8.776, 8.966], [1.668, 1.691, 9.866], [9.359, 8.996, 12.002], [8.563, 2.838, 6.099], [5.291, 9.315, 12.122], [8.208, 5.837, 6.07], [5.218, 1.127, 13.054], [2.876, 1.287, 7.647], [4.87, 5.024, 19.169], [8.455, 3.114, 7.713], [5.592, 3.574, 5.965], [0.859, 7.978, 13.776], [9.53, 8.482, 6.309], [0.432, 0.506, 7.638], [6.58, 5.996, 6.022], [1.726, 0.815, 5.36], [3.73, 8.1, 10.294], [4.114, 5.325, 6.956], [0.811, 6.047, 8.649], [7.326, 1.817, 5.684], [8.706, 7.59, 11.445], [3.275, 10.23, 18.352], [4.62, 0.267, 11.806], [2.522, 7.15, 16.423], [1.43, 6.865, 7.397], [5.182, 2.075, 14.344], [1.761, 5.754, 6.246], [9.511, 4.738, 10.985], [0.202, 4.076, 10.119], [8.563, 4.352, 5.414], [8.426, 0.28, 17.267], [5.712, 1.647, 7.798], [4.332, 9.755, 8.267], [5.797, 2.002, 6.227], [3.635, 7.112, 13.05], [2.737, 7.598, 8.027], [9.898, 2.016, 5.718], [8.633, 2.862, 21.722], [10.106, 9.861, 23.107], [1.938, 1.173, 19.878], [10.108, 2.861, 23.107], [2.269, 8.111, 22.004], [8.825, 2.258, 15.096], [0.902, 4.609, 23.475], [3.382, 6.361, 21.719], [6.824, 2.403, 17.997], [6.103, 6.363, 21.526], [8.961, 1.112, 23.536], [3.71, 4.611, 23.534], [8.631, 6.364, 21.723], [2.222, 4.718, 19.824], [5.412, 2.942, 19.433], [8.542, 6.214, 16.392], [0.902, 8.112, 23.478], [4.96, 7.647, 19.394], [6.102, 9.861, 21.526], [4.68, 9.79, 19.649], [10.289, 5.73, 16.972], [6.543, 6.327, 19.233], [0.856, 2.86, 21.519], [6.15, 1.111, 23.482], [3.384, 2.861, 21.719], [8.962, 8.113, 23.536], [4.856, 2.86, 23.109], [1.093, 0.633, 17.54], [7.519, 1.112, 22.011], [3.709, 1.112, 23.532], [9.137, 7.999, 15.281], [2.037, 3.188, 17.194], [7.521, 4.612, 22.009], [10.408, 10.219, 15.068], [3.324, 6.343, 19.466], [1.333, 9.833, 19.271], [0.853, 9.86, 21.52], [4.858, 1.192, 20.101], [0.854, 6.362, 21.52], [8.962, 4.614, 23.535], [8.208, 2.634, 13.312], [7.517, 8.113, 22.012], [2.271, 4.61, 22.004], [2.392, 8.194, 19.893], [0.817, 4.535, 18.205], [10.0, 1.153, 16.469], [7.179, 4.399, 19.961], [4.853, 9.861, 23.11], [4.142, 2.35, 17.927], [2.995, 0.36, 11.873], [7.584, 8.018, 19.901], [6.926, 3.624, 16.214], [2.27, 1.112, 22.003], [10.107, 6.362, 23.107], [6.21, 7.421, 14.748], [6.151, 4.611, 23.48], [9.968, 4.488, 19.622], [4.854, 6.36, 23.11], [6.105, 2.86, 21.525], [8.649, 3.151, 19.217], [6.243, 10.044, 18.4], [9.878, 2.842, 17.654], [3.709, 8.111, 23.532], [2.272, 6.232, 17.76], [0.901, 1.112, 23.475], [8.153, 1.195, 19.937], [5.63, 6.319, 11.697], [6.384, 9.606, 15.865], [8.221, 9.826, 19.225], [3.381, 9.862, 21.72], [8.63, 9.862, 21.723], [6.149, 8.111, 23.485], [7.731, 4.829, 17.674], [4.605, 7.758, 11.668], [1.276, 8.242, 16.321], [10.018, 9.249, 18.871], [7.77, 7.269, 12.728], [7.49, 8.822, 14.069], [0.365, 0.591, 11.78], [2.502, 6.122, 15.193], [1.866, 2.743, 12.188], [1.465, 5.279, 12.754], [5.118, 4.341, 16.249], [6.109, 1.632, 15.655], [1.974, 6.668, 13.619], [7.922, 4.959, 15.059], [3.681, 3.317, 16.481], [2.558, 1.512, 18.195], [6.659, 0.535, 16.965], [3.756, 2.445, 14.944], [5.67, 8.062, 16.371], [3.977, 7.834, 16.586], [5.119, 5.614, 13.476]]}, "run_times": ["melt and quench of 2 cells with the learned potential PET-MAD, 64 runs (165 atoms): 3,810 to 7,407 s each on 4 vCPUs (AMD EPYC).", "r²SCAN relaxation, 127 runs (165 atoms): 298 to 1,766 s each on 16 vCPUs (AMD EPYC, Intel Xeon).", "HSE06 single point, 4 runs (165 atoms): 636 to 881 s each on 16 vCPUs (AMD EPYC, Intel Xeon)."]}